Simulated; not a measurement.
{"formula": "LaGaO3", "space_group": "Pnma", "property": "the electronic and static permittivities, Born charges and optical vibrations at Γ", "method": {"name": "the dielectric response, starting from the crystal as relaxed in BLYP", "program": "our DFT code", "run_in": "BLYP", "as_run": ["Our DFT code calculated the response to a field and the vibrations at Γ by perturbation theory in BLYP, for the relaxed crystal."], "by_quantity": ["birefringence: BLYP, of the electrons alone, at long wavelengths; in size", "refractive index: BLYP, of the electrons alone, at long wavelengths"], "in_general": "Perturbation theory gives the electronic permittivity and, except in most magnets, the Born charges. Where it can't take the ground state's functional, another stands in. Harmonic vibrations give the ions' part. Against measurements, r²SCAN's electronic permittivity was typically 5% off (HSE06's 2%), at worst 31% high or 66% low, and the top frequency 3%. Across 120 crystals, r²SCAN's static permittivity was typically 4% off below 20, and 21% above. Our DFT code gives the electrons' response and force constants. A repeat uses VASP. Our own scripts take slopes where runs give only forces or Berry phases, impose symmetry and sum rules, find the modes, and apply Gonze and Lee's formulas."}, "notes": ["Our DFT code calculated the response to a field and the vibrations at Γ by perturbation theory in BLYP, for the relaxed crystal."], "values": {"electronic_permittivity": 5.0, "static_permittivity": 32.6, "refractive_index": 2.237, "birefringence": 0.025, "lowest_optical_vibration_at_Γ_in_cm⁻¹": 80, "highest_vibration_at_Γ_without_the_longitudinal_shift_in_cm⁻¹": 601, "highest_vibration_at_Γ_with_the_longitudinal_shift_in_cm⁻¹": 601}, "structure": {"cell": {"a": 5.675, "b": 7.973, "c": 5.618}, "sites": [["La", "4c", 0.0378, 0.25, 0.4916], ["Ga", "4a", 0, 0, 0], ["O", "4c", -0.0184, 0.25, 0.9213], ["O", "8d", 0.2124, 0.5422, 0.7138]], "relaxed_in": "BLYP", "starting_structure": "a measured one from the Crystallography Open Database"}, "notes_on_the_results": {"notes": ["Electronic permittivity ε∞, with the ions held: 4.98 along a, 4.96 along b and 5.07 along c, with a mean of 5.00. Well below the gap and above the vibrations, the mean gives a refractive index of 2.237, and the birefringence is 0.025.", "Born charges in e, as means over directions: La +4.24, Ga +3.46, O1 −2.58 (principal values −2.82, −2.75 and −2.16), O2 −2.56 (principal values −2.88, −2.47 and −2.34).", "Static permittivity, with the ions free and the cell held: 34.0 along a, 32.3 along b and 31.4 along c, with a mean of 32.6. Of the 27.5 that the ions add to the mean, 4.17 comes from the vibration at 227 cm⁻¹ (kinetic energy 55% O and 44% Ga), 3.24 from that at 149 cm⁻¹ (44% La, 34% Ga and 22% O) and 3.22 from that at 220 cm⁻¹ (60% Ga and 40% O). The lowest vibration that adds 0.1 or more is at 101 cm⁻¹ (76% La and 23% Ga), and adds 0.24. The polar vibrations' mean frequency, weighted by what each adds and taken over inverse squares, is 182 cm⁻¹.", "Optical vibrations at Γ, without the longitudinal shift, run from 80 to 601 cm⁻¹, and number 57. The lowest one's kinetic energy is 92% La, and the highest one's 100% O. With the field that a long polar wave brings, the polar vibrations reach 565 cm⁻¹ at most, so the highest frequency is still the 601 of one that isn't polar."]}, "run_times": {"this_calculation": ["Our DFT code, BLYP DFPT Γ-point phonons, permittivity and Born charges with their ground state (20 atoms, 36 k-points, 144-point k-mesh for the field's response in a reduced basis): 87 s on 16 vCPUs (AMD EPYC)."]}}